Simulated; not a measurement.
{"material": "amorphous Ti₀.₆Sc₀.₄O₁.₈ on InAs", "family": "amorphous insulators on silicon, germanium and other cubic channels", "design": {"channel": "InAs", "host": "Ti", "guest": "Sc", "share": 0.4, "nitrogen": 0}, "what": "one periodic stack of amorphous Ti₀.₆Sc₀.₄O₁.₈ and InAs(001), with two interfaces", "formula": "In48Sc22Ti33As40O111", "method": "A stack is periodic, with two abrupt interfaces on InAs(001), and has no native oxide, interlayer, hydrogen or fixed charge. Both of the channel's faces end in In. The insulator has just enough extra anions to take the electrons of the faces' cut bonds. The insulator was melted and quenched between the faces by the learned potential PET-MAD, with every mass set to 25 u, under restraints that keep the channel whole, its back bonds free of anions, the anions apart and the film unpolarised. Then r²SCAN relaxed it for up to about eight steps at one k-point, with the channel's inner planes held, and lined up the two sides by the potentials at their atoms. The insulator's edges are medians over 6 cells of the glass alone, which PET-MAD quenched and r²SCAN relaxed. They are from PBE0 with 1/ε∞ of exact exchange, in one snapshot of PET-MAD's zero-point and 300 K vibrations. The channel's edges are HSE06's at r²SCAN's lattice, with the valence edge raised as spin–orbit coupling raises r²SCAN's. The code is our DFT code, but for the channel's lattice and spin–orbit shift and the glass's ε∞, which are VASP's.", "check_against_measurements": {"summary": "This method failed its check, against internal photoemission from one group on 12 channels and photoemission from seven groups on silicon. Between channels, a change in the insulator's conduction edge over the channel's valence edge was 0.68 eV off (root mean square), where 0.5 was allowed and predicting no change gives 0.70. A change of insulator was 0.69 eV off for electrons, against 0.64, and 0.87 for holes, against 0.92. Without silica, both were about twice as far off as predicting no change. Against internal photoemission, the conduction edges of insulators other than silica lay 0.5 eV too low on silicon, on average, and 0.5 eV too high on germanium. Barriers for holes were 0.7 eV too high on average, and Al₂O₃'s and HfO₂'s on silicon 0.9 to 2.3 eV too high. Nine of the alloy channels weren't compared, SiGe among them. The channel's gap, which the barrier for electrons subtracts, is unchecked, as are the density, the permittivity and the bonds.", "properties": {}}, "caveats": ["The potential feels no long-range field, and it sets where the ions near the interface end up, and so the interface's dipole. Melting eight pairs again in r²SCAN moved their mean barriers by up to 0.7 eV, and the standard errors leave that out.", "A stack has a gap if r²SCAN gives it over 0.3 eV at its one k-point. The others are averaged in, and the mean is unsound if they are the majority.", "By our own rule, a cell is partly crystallised if its cations' strongest Bragg peak is over half a perfect crystal's. Glassy ones have 0.15 to 0.4 of it, and some lie between.", "The hybrid's gaps of these glasses can miss those of real films by about 2 eV either way. Silica's is 9.9 eV against a measured 8.9 (Afanas'ev and Stesmans, 2000)."], "this_stack": {"electron_barrier_ev": 2.091, "hole_barrier_ev": 2.621, "r2scan_gap_at_one_k_point_ev": 1.294}, "mean_of_all_stacks": {"electron_barrier_ev": 2.243, "hole_barrier_ev": 2.469, "percent_with_a_gap": 100.0}, "partly_crystallised": false, "strongest_bragg_peak_of_the_cations": 0.152, "mean_atom_of_the_channel_faces": {"bonds_to_insulator_anions": 2.375, "bonds_to_insulator_cations": 0.25, "bonds_along_the_face": 0.0, "share_with_under_four_bonds": 0.125}, "largest_force_left_ev_angstrom": 0.053, "quench_ps": 13.8, "structure_from_learned_potential": {"lattice_angstrom": [[12.219, 0.0, 0.0], [0.0, 12.219, 0.0], [0.0, 0.0, 32.796]], "sites_fractional": [["In", 0.0099, 0.0132, 0.4636], ["In", 0.2098, 0.2687, 0.484], ["In", 0.0336, 0.5167, 0.4734], ["In", 0.2381, 0.7488, 0.4714], ["In", 0.5293, 0.043, 0.454], ["In", 0.7341, 0.2384, 0.4647], ["In", 0.5575, 0.5511, 0.4723], ["In", 0.7689, 0.7625, 0.4511], ["As", 0.136, 0.385, 0.4208], ["As", 0.3629, 0.1476, 0.4248], ["As", 0.1345, 0.88, 0.4195], ["As", 0.3849, 0.6304, 0.4267], ["As", 0.629, 0.3894, 0.4224], ["As", 0.8809, 0.1349, 0.4183], ["As", 0.6254, 0.8834, 0.4142], ["As", 0.8946, 0.6177, 0.4186], ["In", 0.0077, 0.2591, 0.3728], ["In", 0.2604, 0.0097, 0.3741], ["In", 0.0068, 0.7547, 0.3726], ["In", 0.2639, 0.5078, 0.3743], ["In", 0.4996, 0.2573, 0.3752], ["In", 0.759, 0.0077, 0.371], ["In", 0.4964, 0.7493, 0.3728], ["In", 0.7561, 0.5021, 0.3729], ["As", 0.125, 0.125, 0.326], ["As", 0.375, 0.375, 0.326], ["As", 0.125, 0.625, 0.326], ["As", 0.375, 0.875, 0.326], ["As", 0.625, 0.125, 0.326], ["As", 0.875, 0.375, 0.326], ["As", 0.625, 0.625, 0.326], ["As", 0.875, 0.875, 0.326], ["In", 0.0, 0.0, 0.2794], ["In", 0.25, 0.25, 0.2794], ["In", 0.0, 0.5, 0.2794], ["In", 0.25, 0.75, 0.2794], ["In", 0.5, 0.0, 0.2794], ["In", 0.75, 0.25, 0.2794], ["In", 0.5, 0.5, 0.2794], ["In", 0.75, 0.75, 0.2794], ["As", 0.125, 0.375, 0.2329], ["As", 0.375, 0.125, 0.2329], ["As", 0.125, 0.875, 0.2329], ["As", 0.375, 0.625, 0.2329], ["As", 0.625, 0.375, 0.2329], ["As", 0.875, 0.125, 0.2329], ["As", 0.625, 0.875, 0.2329], ["As", 0.875, 0.625, 0.2329], ["In", 0.0, 0.25, 0.1863], ["In", 0.25, 0.0, 0.1863], ["In", 0.0, 0.75, 0.1863], ["In", 0.25, 0.5, 0.1863], ["In", 0.5, 0.25, 0.1863], ["In", 0.75, 0.0, 0.1863], ["In", 0.5, 0.75, 0.1863], ["In", 0.75, 0.5, 0.1863], ["As", 0.125, 0.125, 0.1397], ["As", 0.375, 0.375, 0.1397], ["As", 0.125, 0.625, 0.1397], ["As", 0.375, 0.875, 0.1397], ["As", 0.625, 0.125, 0.1397], ["As", 0.875, 0.375, 0.1397], ["As", 0.625, 0.625, 0.1397], ["As", 0.875, 0.875, 0.1397], ["In", 0.0064, 0.9892, 0.0916], ["In", 0.2487, 0.2515, 0.094], ["In", 0.0047, 0.4978, 0.0927], ["In", 0.2566, 0.7449, 0.0917], ["In", 0.499, 0.0005, 0.0927], ["In", 0.7608, 0.237, 0.0961], ["In", 0.4988, 0.5052, 0.0931], ["In", 0.753, 0.7479, 0.0908], ["As", 0.1356, 0.379, 0.0451], ["As", 0.3663, 0.1235, 0.0483], ["As", 0.1403, 0.8767, 0.041], ["As", 0.371, 0.6136, 0.0414], ["As", 0.6395, 0.373, 0.0566], ["As", 0.8781, 0.1149, 0.0466], ["As", 0.6203, 0.8721, 0.0445], ["As", 0.8823, 0.6175, 0.0423], ["In", 0.0053, 0.2468, 0.0041], ["In", 0.2523, 0.0161, 0.9884], ["In", 0.0577, 0.7003, 0.0079], ["In", 0.2625, 0.4651, 0.9859], ["In", 0.502, 0.263, 0.0138], ["In", 0.7272, 0.0216, 0.002], ["In", 0.4674, 0.7743, 0.9998], ["In", 0.782, 0.4508, 0.0036], ["O", 0.936, 0.7363, 0.7377], ["O", 0.0404, 0.362, 0.6586], ["O", 0.2059, 0.4406, 0.6095], ["O", 0.9246, 0.863, 0.6768], ["O", 0.7357, 0.5756, 0.5786], ["O", 0.5196, 0.693, 0.9453], ["O", 0.9642, 0.2241, 0.5786], ["O", 0.7814, 0.2777, 0.6432], ["O", 0.7043, 0.9815, 0.8537], ["O", 0.9203, 0.5033, 0.5249], ["O", 0.3436, 0.7929, 0.7984], ["Sc", 0.2029, 0.1893, 0.9256], ["Sc", 0.6908, 0.5817, 0.6782], ["O", 0.2258, 0.7766, 0.6684], ["O", 0.1542, 0.8724, 0.5248], ["Sc", 0.2187, 0.0503, 0.853], ["Ti", 0.566, 0.469, 0.8424], ["Sc", 0.0852, 0.5066, 0.8278], ["Ti", 0.2308, 0.6269, 0.917], ["Ti", 0.556, 0.8373, 0.7279], ["Ti", 0.2323, 0.8335, 0.6196], ["O", 0.0063, 0.4755, 0.7437], ["Sc", 0.9108, 0.7824, 0.6185], ["O", 0.8334, 0.5689, 0.8052], ["O", 0.5345, 0.6887, 0.5688], ["Ti", 0.327, 0.6738, 0.7078], ["O", 0.3297, 0.5636, 0.5377], ["Sc", 0.0508, 0.2426, 0.8274], ["O", 0.4322, 0.7831, 0.7014], ["Ti", 0.522, 0.5307, 0.9517], ["Sc", 0.0836, 0.7936, 0.7048], ["O", 0.9554, 0.3907, 0.8334], ["O", 0.2591, 0.3412, 0.9411], ["Ti", 0.213, 0.3363, 0.6546], ["O", 0.6981, 0.3999, 0.8476], ["O", 0.6854, 0.1239, 0.5912], ["Ti", 0.0356, 0.9821, 0.7929], ["O", 0.9997, 0.6249, 0.5963], ["Sc", 0.5506, 0.7699, 0.6287], ["O", 0.3681, 0.8906, 0.9723], ["O", 0.9512, 0.0354, 0.5271], ["Ti", 0.0291, 0.3492, 0.7188], ["O", 0.9104, 0.9027, 0.8033], ["O", 0.1142, 0.6511, 0.4998], ["O", 0.2474, 0.0183, 0.9174], ["O", 0.8821, 0.8775, 0.4773], ["O", 0.4864, 0.165, 0.6301], ["O", 0.4423, 0.4308, 0.8038], ["O", 0.6334, 0.1245, 0.4885], ["O", 0.3829, 0.8026, 0.6047], ["Ti", 0.884, 0.5428, 0.5757], ["O", 0.6696, 0.6753, 0.4924], ["O", 0.194, 0.1999, 0.6374], ["Ti", 0.447, 0.8709, 0.821], ["O", 0.6976, 0.7742, 0.9002], ["O", 0.063, 0.6686, 0.8125], ["O", 0.5296, 0.9738, 0.9172], ["Sc", 0.1529, 0.5972, 0.6314], ["Ti", 0.7986, 0.7808, 0.706], ["O", 0.5467, 0.9932, 0.7083], ["O", 0.1014, 0.885, 0.7574], ["O", 0.3831, 0.1618, 0.953], ["O", 0.7456, 0.1013, 0.7573], ["O", 0.1267, 0.0457, 0.5821], ["Ti", 0.8145, 0.4226, 0.8121], ["O", 0.1849, 0.3328, 0.7121], ["O", 0.4746, 0.3068, 0.7358], ["O", 0.128, 0.1448, 0.9774], ["O", 0.9309, 0.1304, 0.8091], ["O", 0.5921, 0.6213, 0.8375], ["O", 0.9024, 0.2576, 0.7043], ["Sc", 0.4323, 0.0256, 0.6016], ["O", 0.3198, 0.2309, 0.8761], ["Ti", 0.2112, 0.0704, 0.6651], ["Sc", 0.7378, 0.9342, 0.7977], ["O", 0.7479, 0.7667, 0.8057], ["Ti", 0.5184, 0.1136, 0.9393], ["Sc", 0.0796, 0.7372, 0.5515], ["O", 0.7515, 0.9848, 0.942], ["O", 0.0686, 0.3527, 0.5108], ["O", 0.1089, 0.1697, 0.8763], ["O", 0.9008, 0.7639, 0.552], ["O", 0.5573, 0.9095, 0.7848], ["O", 0.2211, 0.6956, 0.5857], ["Ti", 0.9258, 0.2782, 0.6348], ["Ti", 0.378, 0.7014, 0.5585], ["O", 0.8045, 0.3222, 0.7683], ["O", 0.8344, 0.2907, 0.5105], ["O", 0.4622, 0.3855, 0.9676], ["O", 0.3029, 0.5834, 0.6621], ["Sc", 0.4433, 0.4875, 0.6616], ["O", 0.5637, 0.48, 0.5294], ["O", 0.6319, 0.4857, 0.7819], ["O", 0.0432, 0.2542, 0.7623], ["Sc", 0.6888, 0.7261, 0.5515], ["O", 0.8344, 0.6819, 0.6621], ["Ti", 0.9417, 0.3398, 0.5389], ["Ti", 0.6747, 0.6442, 0.7859], ["Ti", 0.5054, 0.4431, 0.7501], ["O", 0.2114, 0.7014, 0.7406], ["O", 0.5655, 0.7104, 0.7604], ["O", 0.5982, 0.1329, 0.9868], ["Sc", 0.1817, 0.7814, 0.7968], ["O", 0.9043, 0.407, 0.5943], ["Sc", 0.9111, 0.729, 0.7982], ["Ti", 0.5849, 0.4968, 0.5816], ["O", 0.6422, 0.7669, 0.6851], ["O", 0.8869, 0.9518, 0.5941], ["O", 0.1244, 0.9208, 0.8328], ["O", 0.4381, 0.4014, 0.8746], ["O", 0.3621, 0.3373, 0.6643], ["Sc", 0.4495, 0.2034, 0.6906], ["O", 0.0994, 0.9833, 0.6798], ["O", 0.5803, 0.5319, 0.9011], ["O", 0.7569, 0.6443, 0.7326], ["Ti", 0.9836, 0.0726, 0.582], ["O", 0.7194, 0.8992, 0.5398], ["Sc", 0.927, 0.5824, 0.7075], ["Ti", 0.9381, 0.0164, 0.6811], ["O", 0.729, 0.8965, 0.7337], ["Ti", 0.5802, 0.6942, 0.8911], ["Ti", 0.3143, 0.439, 0.5654], ["O", 0.1667, 0.5502, 0.876], ["Sc", 0.2198, 0.2105, 0.7564], ["O", 0.0574, 0.6408, 0.6775], ["O", 0.5415, 0.2299, 0.9091], ["O", 0.6405, 0.528, 0.9814], ["O", 0.4865, 0.7994, 0.8698], ["O", 0.9643, 0.122, 0.6408], ["O", 0.8181, 0.4723, 0.6848], ["O", 0.1491, 0.107, 0.7983], ["O", 0.5632, 0.5915, 0.6386], ["Ti", 0.4068, 0.3087, 0.9167], ["O", 0.8923, 0.3496, 0.9786], ["O", 0.5563, 0.9338, 0.6159], ["Ti", 0.6359, 0.2236, 0.6235], ["O", 0.2939, 0.125, 0.7079], ["O", 0.4343, 0.463, 0.5984], ["O", 0.1575, 0.1041, 0.4943], ["O", 0.3446, 0.0232, 0.5495], ["O", 0.6018, 0.4474, 0.6994], ["Ti", 0.2052, 0.0111, 0.5351], ["Sc", 0.3636, 0.8942, 0.9094], ["O", 0.6217, 0.3629, 0.6017], ["Ti", 0.3328, 0.3313, 0.8309], ["O", 0.362, 0.7784, 0.5148], ["O", 0.7187, 0.7939, 0.6085], ["O", 0.1857, 0.3674, 0.8192], ["O", 0.4162, 0.5485, 0.7242], ["O", 0.1447, 0.6136, 0.9655], ["Ti", 0.8809, 0.1791, 0.7607], ["Sc", 0.7139, 0.9635, 0.6045], ["O", 0.079, 0.8282, 0.6086], ["O", 0.3428, 0.227, 0.7944], ["O", 0.3504, 0.5581, 0.9407], ["O", 0.2971, 0.9803, 0.6352], ["Sc", 0.7454, 0.3383, 0.7033], ["O", 0.2656, 0.7616, 0.9028], ["O", 0.3041, 0.3252, 0.5319], ["Ti", 0.8627, 0.9033, 0.5316], ["O", 0.7763, 0.0195, 0.6671], ["Ti", 0.6797, 0.0542, 0.7086], ["Ti", 0.6737, 0.927, 0.9017], ["O", 0.9507, 0.0515, 0.7339], ["O", 0.3665, 0.9725, 0.8489], ["O", 0.6314, 0.1975, 0.6874]]}, "structure_after_r2scan": {"lattice_angstrom": [[12.219, 0.0, 0.0], [0.0, 12.219, 0.0], [0.0, 0.0, 32.796]], "sites_fractional": [["In", 0.9943, 0.0043, 0.463], ["In", 0.1954, 0.2591, 0.4834], ["In", 0.0209, 0.5071, 0.4727], ["In", 0.2206, 0.743, 0.4717], ["In", 0.52, 0.035, 0.4542], ["In", 0.7242, 0.2326, 0.4616], ["In", 0.544, 0.5448, 0.4707], ["In", 0.7584, 0.7545, 0.4499], ["As", 0.1305, 0.3804, 0.4206], ["As", 0.3564, 0.1434, 0.4251], ["As", 0.1259, 0.8774, 0.4192], ["As", 0.375, 0.6294, 0.4267], ["As", 0.6205, 0.3861, 0.4212], ["As", 0.8749, 0.1319, 0.4171], ["As", 0.6183, 0.8793, 0.4135], ["As", 0.8873, 0.6125, 0.4179], ["In", 0.0043, 0.2556, 0.3727], ["In", 0.2562, 0.0054, 0.3744], ["In", 0.002, 0.7503, 0.3727], ["In", 0.2599, 0.5046, 0.3746], ["In", 0.4945, 0.2517, 0.3751], ["In", 0.7541, 0.0032, 0.3711], ["In", 0.4911, 0.7445, 0.3727], ["In", 0.7507, 0.4976, 0.3725], ["As", 0.125, 0.125, 0.326], ["As", 0.375, 0.375, 0.326], ["As", 0.125, 0.625, 0.326], ["As", 0.375, 0.875, 0.326], ["As", 0.625, 0.125, 0.326], ["As", 0.875, 0.375, 0.326], ["As", 0.625, 0.625, 0.326], ["As", 0.875, 0.875, 0.326], ["In", 0.0, 0.0, 0.2794], ["In", 0.25, 0.25, 0.2794], ["In", 0.0, 0.5, 0.2794], ["In", 0.25, 0.75, 0.2794], ["In", 0.5, 0.0, 0.2794], ["In", 0.75, 0.25, 0.2794], ["In", 0.5, 0.5, 0.2794], ["In", 0.75, 0.75, 0.2794], ["As", 0.125, 0.375, 0.2329], ["As", 0.375, 0.125, 0.2329], ["As", 0.125, 0.875, 0.2329], ["As", 0.375, 0.625, 0.2329], ["As", 0.625, 0.375, 0.2329], ["As", 0.875, 0.125, 0.2329], ["As", 0.625, 0.875, 0.2329], ["As", 0.875, 0.625, 0.2329], ["In", 0.0, 0.25, 0.1863], ["In", 0.25, 0.0, 0.1863], ["In", 0.0, 0.75, 0.1863], ["In", 0.25, 0.5, 0.1863], ["In", 0.5, 0.25, 0.1863], ["In", 0.75, 0.0, 0.1863], ["In", 0.5, 0.75, 0.1863], ["In", 0.75, 0.5, 0.1863], ["As", 0.125, 0.125, 0.1397], ["As", 0.375, 0.375, 0.1397], ["As", 0.125, 0.625, 0.1397], ["As", 0.375, 0.875, 0.1397], ["As", 0.625, 0.125, 0.1397], ["As", 0.875, 0.375, 0.1397], ["As", 0.625, 0.625, 0.1397], ["As", 0.875, 0.875, 0.1397], ["In", 0.0026, 0.9932, 0.0914], ["In", 0.2466, 0.2527, 0.0941], ["In", 0.0002, 0.5012, 0.0925], ["In", 0.2535, 0.7473, 0.0916], ["In", 0.4975, 0.0017, 0.0922], ["In", 0.7571, 0.2402, 0.0953], ["In", 0.4952, 0.5089, 0.0927], ["In", 0.7481, 0.751, 0.0909], ["As", 0.1283, 0.3776, 0.0457], ["As", 0.3633, 0.1251, 0.0481], ["As", 0.137, 0.8821, 0.0417], ["As", 0.3634, 0.6132, 0.041], ["As", 0.6353, 0.3765, 0.0555], ["As", 0.8703, 0.115, 0.045], ["As", 0.6151, 0.873, 0.0426], ["As", 0.8709, 0.6177, 0.0427], ["In", 0.9965, 0.2495, 0.0035], ["In", 0.2465, 0.0228, 0.9883], ["In", 0.0423, 0.7103, 0.0106], ["In", 0.2532, 0.459, 0.9865], ["In", 0.4967, 0.2658, 0.0133], ["In", 0.716, 0.0259, 0.9994], ["In", 0.4562, 0.7766, 0.9993], ["In", 0.7734, 0.4521, 0.001], ["O", 0.908, 0.7235, 0.7359], ["O", 0.014, 0.3466, 0.6571], ["O", 0.1781, 0.4268, 0.6082], ["O", 0.8982, 0.853, 0.6753], ["O", 0.7116, 0.5666, 0.5758], ["O", 0.5014, 0.6915, 0.9445], ["O", 0.9416, 0.2146, 0.5774], ["O", 0.7541, 0.2678, 0.6419], ["O", 0.6849, 0.9777, 0.8508], ["O", 0.9031, 0.495, 0.5232], ["O", 0.3136, 0.7757, 0.798], ["Sc", 0.1837, 0.1836, 0.9233], ["Sc", 0.661, 0.571, 0.6774], ["O", 0.197, 0.7645, 0.6681], ["O", 0.1338, 0.8633, 0.5237], ["Sc", 0.1823, 0.029, 0.8531], ["Ti", 0.5365, 0.4643, 0.8421], ["Sc", 0.0524, 0.5023, 0.8361], ["Ti", 0.2085, 0.6293, 0.9214], ["Ti", 0.5246, 0.8268, 0.7261], ["Ti", 0.2088, 0.8167, 0.6186], ["O", 0.9768, 0.4614, 0.7396], ["Sc", 0.8831, 0.7721, 0.6169], ["O", 0.8046, 0.5581, 0.8029], ["O", 0.513, 0.6748, 0.5664], ["Ti", 0.2951, 0.6614, 0.7071], ["O", 0.294, 0.5478, 0.5341], ["Sc", 0.0219, 0.2351, 0.8274], ["O", 0.3993, 0.7732, 0.7021], ["Ti", 0.5053, 0.5303, 0.9517], ["Sc", 0.0539, 0.7796, 0.7033], ["O", 0.924, 0.3808, 0.8344], ["O", 0.2407, 0.3364, 0.9407], ["Ti", 0.1883, 0.3212, 0.6534], ["O", 0.6685, 0.394, 0.8469], ["O", 0.6519, 0.1153, 0.5896], ["Ti", 0.0065, 0.9689, 0.7907], ["O", 0.9716, 0.6164, 0.5947], ["Sc", 0.5249, 0.7575, 0.6262], ["O", 0.3608, 0.8961, 0.9714], ["O", 0.9318, 0.0279, 0.5259], ["Ti", 0.0022, 0.3337, 0.7176], ["O", 0.8791, 0.8912, 0.7993], ["O", 0.0938, 0.6461, 0.498], ["O", 0.2256, 0.0132, 0.9156], ["O", 0.8668, 0.8728, 0.4759], ["O", 0.4594, 0.1573, 0.6303], ["O", 0.4138, 0.4258, 0.8032], ["O", 0.6299, 0.1157, 0.4863], ["O", 0.3582, 0.7716, 0.6067], ["Ti", 0.8592, 0.5321, 0.5735], ["O", 0.6562, 0.6682, 0.4903], ["O", 0.1736, 0.1838, 0.6358], ["Ti", 0.415, 0.8588, 0.8195], ["O", 0.6724, 0.7731, 0.8972], ["O", 0.0325, 0.6567, 0.8125], ["O", 0.512, 0.9763, 0.9127], ["Sc", 0.1229, 0.5828, 0.6299], ["Ti", 0.7698, 0.7701, 0.7042], ["O", 0.5204, 0.9825, 0.7048], ["O", 0.0733, 0.8719, 0.7558], ["O", 0.3641, 0.1553, 0.9512], ["O", 0.7183, 0.0888, 0.7561], ["O", 0.1042, 0.0363, 0.5806], ["Ti", 0.7856, 0.4124, 0.812], ["O", 0.158, 0.3118, 0.7101], ["O", 0.4485, 0.296, 0.7359], ["O", 0.1157, 0.1436, 0.9766], ["O", 0.9031, 0.1216, 0.8086], ["O", 0.5622, 0.616, 0.8355], ["O", 0.8734, 0.2466, 0.7046], ["Sc", 0.4108, 0.0225, 0.5996], ["O", 0.2989, 0.2303, 0.8755], ["Ti", 0.1922, 0.0545, 0.6632], ["Sc", 0.7088, 0.9234, 0.7954], ["O", 0.7191, 0.7562, 0.804], ["Ti", 0.5014, 0.1135, 0.9373], ["Sc", 0.0553, 0.7283, 0.5497], ["O", 0.7341, 0.9849, 0.9392], ["O", 0.0565, 0.3461, 0.511], ["O", 0.086, 0.1595, 0.8746], ["O", 0.8772, 0.7574, 0.5498], ["O", 0.524, 0.8976, 0.7825], ["O", 0.1928, 0.6798, 0.5845], ["Ti", 0.8991, 0.2679, 0.6325], ["Ti", 0.3533, 0.6779, 0.5586], ["O", 0.7758, 0.3111, 0.7684], ["O", 0.8247, 0.2842, 0.5075], ["O", 0.4435, 0.3852, 0.9679], ["O", 0.271, 0.5698, 0.6619], ["Sc", 0.4158, 0.4786, 0.6604], ["O", 0.5397, 0.4721, 0.5275], ["O", 0.6031, 0.477, 0.7803], ["O", 0.0202, 0.2448, 0.7629], ["Sc", 0.6671, 0.7182, 0.5495], ["O", 0.8047, 0.6724, 0.6605], ["Ti", 0.9277, 0.332, 0.5378], ["Ti", 0.6462, 0.6335, 0.7843], ["Ti", 0.4765, 0.4337, 0.7495], ["O", 0.1784, 0.6868, 0.7396], ["O", 0.5391, 0.6987, 0.7574], ["O", 0.5848, 0.1344, 0.9839], ["Sc", 0.1514, 0.7674, 0.7958], ["O", 0.8809, 0.3969, 0.5927], ["Sc", 0.8825, 0.7177, 0.7967], ["Ti", 0.5584, 0.4909, 0.5798], ["O", 0.6124, 0.7576, 0.683], ["O", 0.8617, 0.9436, 0.5919], ["O", 0.0887, 0.9028, 0.832], ["O", 0.4098, 0.4028, 0.8741], ["O", 0.3372, 0.3275, 0.6626], ["Sc", 0.4247, 0.1931, 0.6908], ["O", 0.0738, 0.9763, 0.678], ["O", 0.5556, 0.5295, 0.8998], ["O", 0.7292, 0.6345, 0.7308], ["Ti", 0.9611, 0.0628, 0.5806], ["O", 0.6963, 0.8915, 0.5376], ["Sc", 0.8967, 0.5706, 0.706], ["Ti", 0.9137, 0.0069, 0.6798], ["O", 0.7005, 0.8865, 0.7315], ["Ti", 0.5553, 0.6909, 0.8896], ["Ti", 0.2863, 0.4269, 0.5643], ["O", 0.1307, 0.5548, 0.8829], ["Sc", 0.1893, 0.1884, 0.7543], ["O", 0.0262, 0.6298, 0.6752], ["O", 0.5205, 0.2319, 0.9078], ["O", 0.6299, 0.5245, 0.9775], ["O", 0.4582, 0.7933, 0.8689], ["O", 0.936, 0.1127, 0.6395], ["O", 0.7868, 0.4616, 0.683], ["O", 0.1201, 0.0878, 0.797], ["O", 0.5374, 0.5824, 0.6371], ["Ti", 0.3841, 0.3072, 0.9161], ["O", 0.8862, 0.3531, 0.9761], ["O", 0.5282, 0.9205, 0.611], ["Ti", 0.6084, 0.2164, 0.6228], ["O", 0.2738, 0.1074, 0.7064], ["O", 0.405, 0.467, 0.5962], ["O", 0.1401, 0.0948, 0.4926], ["O", 0.3243, 0.0155, 0.5476], ["O", 0.5717, 0.4372, 0.6979], ["Ti", 0.1843, 0.0022, 0.5341], ["Sc", 0.3448, 0.8922, 0.9091], ["O", 0.5891, 0.3562, 0.6017], ["Ti", 0.3011, 0.331, 0.8313], ["O", 0.3393, 0.7641, 0.5174], ["O", 0.697, 0.7861, 0.6067], ["O", 0.1544, 0.3715, 0.8259], ["O", 0.3873, 0.5381, 0.7227], ["O", 0.1311, 0.6187, 0.9705], ["Ti", 0.8507, 0.1685, 0.7607], ["Sc", 0.6873, 0.955, 0.6018], ["O", 0.0559, 0.8176, 0.6072], ["O", 0.3009, 0.2304, 0.7927], ["O", 0.3309, 0.5566, 0.941], ["O", 0.2756, 0.9642, 0.6316], ["Sc", 0.7162, 0.3277, 0.7027], ["O", 0.2445, 0.7629, 0.9056], ["O", 0.2874, 0.3091, 0.5329], ["Ti", 0.8403, 0.8972, 0.5303], ["O", 0.7495, 0.0091, 0.6649], ["Ti", 0.6536, 0.0424, 0.7065], ["Ti", 0.655, 0.9263, 0.8994], ["O", 0.9252, 0.0433, 0.7326], ["O", 0.3342, 0.9619, 0.846], ["O", 0.6053, 0.1878, 0.6867]]}, "definitions": "The barrier for holes is the channel's valence edge less the insulator's, and that for electrons is the insulator's conduction edge less the channel's. By our own rule, the glass's valence edge passes over one filled level for every 20 anions, which in oxides usually puts it 0.2 to 0.7 eV under the highest, and with nitrogen can put it further. Its conduction edge passes over up to as many empty levels that are spread over fewer than ten atoms.", "run_times": ["r²SCAN and HSE06 on the channel's crystal in our DFT code (8 atoms): 52 s on 16 vCPUs (AMD EPYC).", "melt, quench and vibrations of the glass with PET-MAD, 6 runs (112 atoms): 1,436 to 2,249 s each on 4 vCPUs (AMD EPYC, Intel Xeon).", "r²SCAN relaxation of the glass in our DFT code, 6 runs (112 atoms): 162 to 376 s each on 16 vCPUs (AMD EPYC, Intel Xeon).", "levels of the glass in our DFT code, once with HSE06 and twice with dielectric-dependent PBE0, 6 runs (112 atoms): 349 to 673 s each on 16 vCPUs (AMD EPYC, Intel Xeon).", "melt and quench of the insulator on the channel with PET-MAD, 10 runs (254 atoms): 807 to 1,622 s each on 16 vCPUs (AMD EPYC, Intel Xeon).", "r²SCAN relaxation of the stack in our DFT code, 10 runs (254 atoms): 302 to 685 s each on 16 vCPUs (AMD EPYC, Intel Xeon)."]}